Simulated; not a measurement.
{"formula": "Ba2LaSbO6", "space_group": "C2/m", "property": "vacancy", "of": {"defect": "O vacancy", "site": ["O", "8j", 0.0312, 0.2689, 0.3045], "charge": 0}, "method": {"name": "r²SCAN supercell, relaxed in a fixed cell", "program": "dft", "known_error": "In 25 pure metals the vacancy's energy was 0.3 eV from the measured one on average and up to 1.1 eV off, and O's in twelve oxides 0.8 eV and up to 1.9; no alloy or metallic compound was checked, and of magnetic compounds only two oxides, whose O vacancies were 0.3 and 0.9 eV too high."}, "notes": ["It is in a supercell of 60 atoms that repeats every 10.6 Å.", "In the compound the chemical potential of O is at most its element's, and wherever it is lower, the vacancy costs less by as much.", "Only the neutral defect was calculated, though in a crystal with a gap a charged one may cost less.", "An element's sites are numbered in the order in which the structure lists them.", "The values leave out spin–orbit coupling.", "The remaining notes are on the crystal's structure and ground state.", "The gap in r²SCAN is typically 20 to 30% too narrow, by our tests."], "structure": {"cell": {"a": 10.554, "b": 6.095, "c": 6.152, "beta": 125.24}, "sites": [["Ba", "4i", 0.2481, 0, 0.7441], ["La", "2a", 0, 0, 0], ["Sb", "2d", 0, 0.5, 0.5], ["O", "4i", 0.2721, 0, 0.2139], ["O", "8j", 0.0312, 0.2689, 0.3045]], "relaxed_in": "r²SCAN", "starting_structure": "a calculated one from the Materials Project"}, "values": {"formation_energy_with_its_atom_put_in_its_element_eV": 4.67, "the_same_with_no_atom_moved_eV": 5.41, "element_as": "O₂ molecules", "change_of_net_moment_muB": 0.0}, "ground_state": {"method": "r²SCAN", "program": "dft", "energy_above_hull_meV_per_atom": 0, "magnetic_order": "none"}, "notes_on_the_results": {"notes": ["Of the sites that DFT relaxed, the cheapest is O2.", "Relaxing moves the nearest atoms: 1 Sb by 0.18 Å inwards; 1 La by 0.02 Å outwards.", "The crystal's gap in r²SCAN is 4.79 eV, and the vacancy leaves 2.0 electrons in it, about 1.6 eV above the valence band.", "A learned potential (PET-OMat) gave DFT its first guesses, and found no other low minimum by pushing the atoms around this vacancy. Also relaxed: O1, 0.01 eV higher (its largest move is Sb's 0.18 Å and its highest filled level lies about 1.6 eV above the valence band).", "The remaining notes are on the crystal's structure and ground state.", "The crystal's relaxation began in space group P2_1/c with 20 atoms in the primitive cell, and ended within 0.03 Å of the higher symmetry of space group C2/m."]}, "run_times": {"this_property": ["The learned potential PET-OMat, relaxations of a supercell with a vacancy (59 atoms, 2 defect positions): 38 s on 16 vCPUs (AMD EPYC).", "r²SCAN relaxation in a fixed cell, 3 runs (6 k-points): from 23 s (60 atoms, 5 steps) to 29 s (59 atoms, 7 steps) on 16 vCPUs (AMD EPYC), summing to 76 s.", "r²SCAN single point, 7 runs (59 atoms): from 14 s (6 k-points) to 41 s (3×3×3 k-mesh) on 16 vCPUs (AMD EPYC), summing to 2.8 min.", "r²SCAN single point, 3 runs: from 5 s (10 atoms, 36 k-points) to 31 s (59 atoms, 6 k-points) on 4 vCPUs (AMD EPYC), summing to 46 s.", "Together these used 78 vCPU-minutes.", "Its runs, timed or not, include those on the perfect crystal, but not any shared ones behind its element's energy."]}}